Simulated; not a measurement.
{"formula": "YMgRhIn3", "space_group": "Pmma", "property": "relaxed structure and formation energy", "method": {"name": "r²SCAN", "program": "dft", "known_error": "On alloys and other crystals with few anions or none in our tests, it missed measured formation enthalpies by 0.05 eV per atom and volumes by 1.5% on average. Its competing phases and elements may have used any of our builds. Put on one zero, their energies agreed within 0.13 meV per atom in nine of ten, but about one magnetic run in fifty ended in another state."}, "notes": ["A learned potential took the relaxation's first steps, and DFT finished it. No distortion of lower symmetry was looked for, except any that an order of spins or orbitals brings, so the crystal may be unstable against one.", "The hull is built from a list of measured and predicted phases of these elements, in the same method. Most of those were relaxed by a learned potential and then loosely by DFT, which in a few left the potential's cell as it was.", "In our tests the cohesive energies of 22 transition metals missed by 0.4 eV per atom on average, and a compound carries its elements' errors in proportion.", "The states at the Fermi level are averaged over about 0.1 eV.", "A label such as In1 counts that element's sites, in the structure's order.", "The formation energy is relative to hcp Y (ferromagnetic in r²SCAN, unlike the real metal; the moments lower that metal by about 40 meV per Y atom), hcp Mg, fcc Rh and tetragonal In.", "Our list of phases has no other structure of this formula, so none was compared."], "values": {"formation_energy_eV_per_atom": -0.59, "energy_above_hull_meV_per_atom": 0, "cohesive_energy_eV_per_atom": 3.67, "band_gap_eV": 0.0, "states_at_fermi_level_per_eV_per_atom": 0.32, "unenhanced_sommerfeld_coefficient_mJ_per_K2_per_mol_of_atoms": 0.76, "density_g_per_cm3": 7.16, "volume_Å3_per_atom": 21.65, "magnetic_order": "none", "dimensions_of_bonding": 3, "is_polar": false, "nearest_neighbours_Å": {"Mg–Rh": 2.58, "Rh–In": 2.78, "Y–Rh": 2.88}, "neighbours": {"Y": "1 Rh at 2.88 Å, 10 In (2 at 3.27, 4 at 3.39 and 4 at 3.42 Å) and 2 Mg at 3.58 Å", "Mg": "2 Rh at 2.58 Å (180° apart), 8 In (4 at 3.01 and 4 at 3.14 Å) and 2 Y at 3.58 Å [cuboctahedron]", "Rh": "2 Mg at 2.58 Å, 6 In (4 at 2.78 and 2 at 2.88 Å) and 1 Y at 2.88 Å", "In1": "2 Rh at 2.88 Å, 4 Mg at 3.01 Å, 4 In (2 at 3.14 and 2 at 3.15 Å) and 2 Y at 3.27 Å [distorted cuboctahedron]", "In2": "2 Rh at 2.78 Å, 4 In at 2.94 to 3.25 Å, 2 Mg at 3.14 Å and 4 Y (2 at 3.39 and 2 at 3.42 Å)"}, "lowest_mixture_of_other_formulas": [{"formula": "MgRhIn", "space_group": "P4_2/mmc", "share_of_atoms": 0.333, "formation_energy_eV_per_atom": -0.513, "structure_is_from": "Alexandria"}, {"formula": "Y3RhIn5", "space_group": "P-62m", "share_of_atoms": 0.25, "formation_energy_eV_per_atom": -0.718, "structure_is_by_analogy": true}, {"formula": "YMgIn2", "space_group": "P4/mmm", "share_of_atoms": 0.222, "formation_energy_eV_per_atom": -0.517, "structure_is_from": "Alexandria"}, {"formula": "YRhIn5", "space_group": "P4/mmm", "share_of_atoms": 0.194, "formation_energy_eV_per_atom": -0.542, "structure_is_from": "the Materials Project"}], "energy_above_that_mixture_meV_per_atom": -19}, "structure": {"cell": {"a": 8.371, "b": 4.255, "c": 7.295}, "sites": [["Y", "2e", 0.25, 0, 0.3987], ["Mg", "2a", 0, 0, 0], ["Rh", "2e", 0.25, 0, 0.7931], ["In", "2f", 0.25, 0.5, 0.0588], ["In", "4j", 0.056, 0.5, 0.6909]], "relaxed_in": "r²SCAN", "before_relaxation": {"source": "a calculated one, made by putting other elements into a structure from the Materials Project or the Crystallography Open Database and relaxing it with the learned potential PET-OMat", "space_group": "Pmma", "cell": {"a": 8.377, "b": 4.298, "c": 7.36}, "sites": [["Y", "2e", 0.25, 0, 0.3957], ["Mg", "2a", 0, 0, 0], ["Rh", "2e", 0.25, 0, 0.7912], ["In", "2f", 0.25, 0.5, 0.0593], ["In", "4j", 0.0566, 0.5, 0.6889]]}}, "notes_on_the_results": {"notes": ["The relaxed crystal is itself among the listed phases, one built by analogy with a form of CeMgRhIn₃.", "No lower state came from starting with parallel spins."]}, "run_times": {"relaxation_and_ground_state": ["The learned potential PET-MAD, first guess at the structure, which DFT may not use (12 atoms): 9 s on 4 vCPUs (AMD EPYC).", "r²SCAN single point, 4 runs (12 atoms): from 14 s (144 k-points, light settings) to 30 s (144 k-points, spin-polarised, light settings) on 4 vCPUs (AMD EPYC), summing to 88 s.", "r²SCAN single point (12 atoms, 360 k-points): 11 s on 16 vCPUs (AMD EPYC).", "r²SCAN relaxation, 2 runs (12 atoms, 5 steps): 13 s (168 k-points) and 18 s (360 k-points) on 16 vCPUs (AMD EPYC).", "r²SCAN single point with band energies (12 atoms, 168 k-points, bands at 170 k-points): 12 s on 16 vCPUs (AMD EPYC).", "Together these used 21 vCPU-minutes."]}}